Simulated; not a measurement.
{"formula": "Sr6YAl(BO3)6", "space_group": "R-3", "property": "a calculation that gave no result", "of": {"calculation": "the study of doping limits"}, "method": {"name": "the study of doping limits, for the crystal as relaxed in r²SCAN", "program": "VASP 6.6.1"}, "notes": ["The remaining notes are on the crystal's structure and ground state.", "The gap in r²SCAN is typically 20 to 30% too narrow, by our tests."], "structure": {"cell": {"a": 12.164, "c": 9.089}, "sites": [["Sr", "18f", 0.042, 0.4725, 0.3045], ["Y", "3a", 0, 0, 0], ["Al", "3b", 0, 0, 0.5], ["B", "18f", 0.0573, 0.1901, 0.244], ["O", "18f", 0.0088, 0.2633, 0.195], ["O", "18f", 0.0312, 0.8701, 0.151], ["O", "18f", 0.0413, 0.1494, 0.3884]], "relaxed_in": "r²SCAN", "starting_structure": "a calculated one from the Materials Cloud three-dimensional crystals database, as copied in the data set Massive Atomic Diversity"}, "ground_state": {"method": "r²SCAN", "program": "our DFT code", "energy_above_hull_meV_per_atom": 0, "magnetic_order": "none"}, "notes_on_the_results": {"notes": ["It was stopped before it finished."]}, "run_times": {"this_calculation": ["Our DFT code, r²SCAN single point (32 atoms, 3×3×3 k-mesh): 13 s on 4 vCPUs (AMD EPYC).", "Our DFT code, r²SCAN DFPT Γ-point phonons, permittivity and Born charges with their ground state (32 atoms, 3×3×3 k-mesh, further k-points of its own for the field's response): 59 s on 16 vCPUs (AMD EPYC).", "Our DFT code, HSE06 single point with band energies (32 atoms, 3×3×3 k-mesh, bands at 1 k-point): 1.7 min on 16 vCPUs (Intel Xeon).", "Our DFT code, r²SCAN single point with band energies (32 atoms, 4×4×4 k-mesh, bands at 4 k-points): 12 s on 16 vCPUs (Intel Xeon).", "Our DFT code, r²SCAN DFPT permittivity and Born charges with their ground state (32 atoms, 3×3×3 k-mesh, further k-points of its own for the field's response): 17 s on 16 vCPUs (AMD EPYC).", "Our DFT code, RPA@r²SCAN dielectric matrix at one q-point with its ground state (32 atoms, 1 k-point, 1,619 empty bands, 150 eV screening cutoff): 26 s on 16 vCPUs (Intel Xeon).", "pydefect, finite-size charge corrections, 213 runs: 2 to 4 s each on 4 vCPUs, summing to 8.7 min.", "Our DFT code, DD-RSH-CAM single point (32 atoms, 3×3×3 k-mesh): 89 s on 16 vCPUs (Intel Xeon).", "Our DFT code, DD-RSH-CAM's screened stand-in single point with band energies (32 atoms, 3×3×3 k-mesh, bands at 1 k-point): 57 s on 16 vCPUs (AMD EPYC)."]}}